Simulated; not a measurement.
{"formula": "In2Te", "space_group": "P-3m1", "property": "phonon-limited electrical resistivity", "method": {"name": "Harmonic phonons and their coupling to the electrons by linear response in r²SCAN, without spin–orbit coupling, and then the Boltzmann equation, whose result our own script scales to the converged plasma energy", "program": "dft", "known_error": "In our tests it gave 0.35 to 1.6 times the measured resistivities of 37 compounds, and typically 0.85 times."}, "notes": ["The mesh of phonons stands for a supercell 13 Å wide. The electrons' smearing of 0.4 eV, with which the phonons were calculated, can hide a weak charge-density wave. For the sums over the Fermi surface, the phonons and their coupling were interpolated onto a much denser mesh.", "The resistivity that is given without an axis is the inverse of the conductivity's mean over directions, the mean free path is a mean too, and the plasma energy a root mean square.", "In our tests on 20 superconductors, λ in r²SCAN was typically 1.5 times the value inferred from experiment."], "caution": "Some of these results are doubtful; see the notes after them.", "structure": {"cell": {"a": 4.361, "c": 5.489}, "sites": [["In", "2d", "1/3", "2/3", 0.3312], ["Te", "1a", 0, 0, 0]], "relaxed_in": "r²SCAN+rVV10", "starting_structure": "a calculated one, made by putting other elements into a structure from the Materials Project or the Crystallography Open Database and relaxing it with the learned potential PET-OMat"}, "values": {"resistivity_300K_microohm_cm": 33, "resistivity_by_axis_300K_microohm_cm": {"a": 36, "c": 27}, "resistivity_rise_300K_percent_per_K": 0.34, "resistivity_77K_microohm_cm": 7.4, "resistivity_of_8nm_wire_along_best_of_three_axes_300K_microohm_cm": 52, "current_weighted_mean_free_path_300K_nm": 7.9, "drude_lifetime_300K_fs": 7.5, "electronic_thermal_conductivity_by_wiedemann_franz_300K_W_per_m_K": 22, "plasma_energy_eV": 4.5, "plasma_energy_by_axis_eV": {"a": 4.2, "c": 4.9}, "root_mean_square_fermi_speed_1e6_m_per_s": 0.91, "states_of_both_spins_at_fermi_level_per_eV_per_atom": 0.29, "electron_phonon_coupling_lambda": 0.56, "transport_electron_phonon_coupling": 0.55, "phonon_energy_below_which_half_of_the_transport_coupling_lies_meV": 8.5, "phonon_energy_below_which_half_of_the_resistivity_at_77K_lies_meV": 8.0}, "ground_state": {"method": "r²SCAN+rVV10", "program": "dft", "energy_above_hull_meV_per_atom": 24, "magnetic_order": "none"}, "notes_on_the_results": {"notes": ["The values aren't for the structure given, but for the one to which it relaxes again in r²SCAN without dispersion forces, where its volume is 3.4% larger.", "In μΩ cm, the resistivity is 1207 times the transport coupling, λ_tr, over the square of the plasma energy in eV, times 0.99 for how fully 300 K excites the phonons, and times 0.99 for the rest: the current favours the states that scatter least, and the bands change within kT of the Fermi level. The rise with temperature and the value at 77 K are by Ziman's formula, which at 77 K lay 10 to 80% above the full Boltzmann equation in our tests.", "The wire is a square one along c, the best of three directions at right angles, whose walls scatter every electron diffusely. Wires in other directions may differ: in our two tests on cubic metals, they gave up to 7% more in NiAl, and about twice as much in ReO₃.", "The mean free path isn't scaled to the converged plasma energy, and its convergence with the mesh for the Fermi surface wasn't checked. With an eighth of the points on the mesh for the Fermi surface, the resistivity comes out within 1%, and the wire's differs by under 1%. The full mesh's density of states is within 3% of the converged one. The phonons' own mesh wasn't refined. At q = (0.5, 0, 0) and q = (0.5, 0, 0.5) in the reciprocal axes of the cell that is given, where a distortion would double the primitive cell, the phonons are merely interpolated, so an instability there could be missed."]}, "run_times": {"this_property": ["r²SCAN single point (3 atoms, 135 k-points): 6 s on 4 vCPUs (Intel Xeon).", "r²SCAN relaxation (3 atoms, 525 k-points, 6 steps): 12 s on 4 vCPUs (Intel Xeon).", "r²SCAN relaxation (3 atoms, 2,304 k-points, 4 steps): 25 s on 16 vCPUs (Intel Xeon).", "r²SCAN DFPT electron–phonon coupling with its ground state, Boltzmann resistivity and Eliashberg equations (3 atoms, 486 k-points, 18-point q-mesh, 9,216-point fine k- and q-mesh): 22 min on 16 vCPUs (Intel Xeon).", "Together these used 6.0 vCPU-hours."]}}